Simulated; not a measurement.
{"film": "amorphous Ga₂O₃", "defect": "one H in an oxygen vacancy", "method": "Plane-wave PAW DFT in VASP 6.6.1, with the potentials In_d, Ga_d_GW, Zn, O and H, at 450 eV, in a periodic amorphous cell of about 72 metal atoms, made self-consistent at the one k-point (¼, ¼, ¼). Each run begins with a rough one in PBEsol, which in a charged cell gives a BRMIX warning, as it starts from neutral atoms. Every run is a single point at a structure that r²SCAN relaxed in our DFT code, in a cell that a learned potential had quenched. A defect's structure is a minimum from a search about one site. It needn't be the lowest there, nor its charge the stable one. The cell has one defect for about 100 O, and a uniform background cancels any charge. Its O are matched to the perfect film's by the least movement, which also names any vacant site, and a distance from the defect is from the nearest of that site and its H. r²SCAN and LAK are meta-GGAs, and HSE06 is a screened hybrid. A shift is a core electron's binding energy, as XPS sees it, less its element's mean in the perfect cell. An initial-state shift has no hole, and is that of the depth of r²SCAN's 1s level, for the metals too. A shift with the hole comes from the cost in total energy of taking an electron from one atom's O 1s, In 3d, Ga 2p or Zn 2p shell and out of the cell, while the valence electrons relax, without spin, and the atoms and the other core electrons are held. That cost less the 1s level's depth is set against its mean over eight O, or two atoms of that metal, drawn at random from the perfect cell, and the difference is added to the initial-state shift. A defect's cell is aligned with the perfect one on the levels of the half of the atoms that lie furthest from the defect. The atoms described are any hydroxyl's O, the nearest metal to any H on metal and, where electrons are trapped, the nearby metal or pair of metals whose spheres gain most s electrons in r²SCAN. Beside an H, those must also match the metals that hold the electrons in our DFT code. If that leaves no O or no metal, the most changed one is added, which is that within 4 Å whose 1s level the defect moves most, up or down. In, Ga and Zn count as bonded to O within 2.65, 2.35 and 2.5 Å, and to H within 2.45, 2.2 and 2.25, and H to O within 1.3.", "film's_making": "The film is modelled by 8 cubic, periodic and stoichiometric cells of 180 atoms, with no surface and no hydrogen of their own. A learned potential cooled each from a melt, at 10 K/ps from 1,900 to 700 K, at no pressure. r²SCAN relaxed the cells to zero pressure, though a cube keeps a shear stress of about 1 GPa, and aged them: it put a vacancy (neutral, and +2) or a proton at each O, or a hydride beside each metal atom, relaxed, undid that and relaxed again, and kept any form that was over 0.04 eV lower with no O–O or metal–metal bond. A wider search can still find lower ones. A sputtered or ALD film isn't made so, and its structure may differ.", "known_errors": "An initial-state shift can have the wrong sign beside a defect: in our first 450 or so defects, r²SCAN's hole added 0.4 to 1.0 eV at a hydroxyl, and took 0.3 to 1.0 eV from a metal with trapped electrons, 0.2 ± 0.1 from a hydride's metal and 0.1 ± 0.2 from an O beside a vacancy. Beside a charged defect that was alone, with no free carriers, the shifts would be roughly 0.2 eV higher for each positive charge and lower for each negative one, which can be 100% of them, and that isn't added. The few drawn atoms leave the zero of the shifts with a hole unsure by about 0.04 eV, or 8% of a shift of 0.5 eV. In five defects' cells, a cutoff of 600 eV or four k-points moved r²SCAN's shifts by at most 0.01 eV, or 2% of their mean size. Between gases, such shifts were within about 5% of those of PySCF with all electrons, though each metal had only two or three gases. No larger cell was tried, and no second code has repeated a film.", "lab_check": "Against hydroxyls' measured O 1s shifts in eight crystalline hydroxides and oxyhydroxides, r²SCAN's were 14% (0.16 eV) off on average, mostly too small, which passes our bar of 25%. LAK's and HSE06's were 12% off. In amorphous InGaZnO₄, ZnGa₂O₄ and ZnAl₂O₄, seven separations of O 1s from a metal's line, less the same in that metal's own oxide, were 92% (0.23 eV) off in r²SCAN, which misses that bar, though the sources themselves scatter by 0.1 to 0.3 eV. The shifts of metal–metal bonds in GaSe and InSe had the right sign and were 33% too small, but are too few for a test. No shift at a vacancy or a hydride was checked.", "series": "XPS shifts: single H atoms in oxygen vacancies in amorphous Ga₂O₃", "cell": {"name": "cell 3, site 165", "atoms_with_no_defect": "Ga72 O108", "side_Å": 12.74, "film's_density_g/cm³": 5.26}, "charge": "+1", "hydrogen_is": "H on metal", "metals_about_the_vacant_site_in_the_perfect_film": "Ga3", "atoms_within_4_Å_of_the_defect_or_described_below,_by_their_numbers_in_this_cell,_xyz_in_Å": "the vacant site: 0.18 -0.19 0.00; H 179: 0.00 0.00 0.00; Ga 54: -1.33 -0.77 -0.60; Ga 68: 0.04 0.68 1.59; O 167: 1.96 0.58 1.27; Ga 50: 2.46 0.40 -0.42; O 78: -0.39 -2.53 -0.48; O 75: -0.53 -0.23 -2.40; O 135: -1.73 -0.14 1.80; O 83: -2.56 0.73 -0.58; O 77: -0.87 2.28 1.24; O 147: 2.35 -1.12 -1.51; O 177: 1.65 1.77 -1.44; Ga 30: 0.33 1.39 -2.65; Ga 26: 1.21 -2.68 -1.38; O 93: 1.54 -2.21 1.90; O 170: 0.58 0.30 3.28; Ga 8: -2.69 1.49 1.48; O 136: -2.91 -1.83 -0.25; Ga 2: 2.50 -0.69 2.63; O 91: -1.01 2.58 -2.24; O 140: -0.99 -2.76 2.43; Ga 31: -0.92 -3.69 0.88; Ga 51: -2.67 1.77 -2.07", "about_this_form": ["The film doesn't go back once this defect is undone, so its changes include a lasting rearrangement."], "atoms": [{"line": "O 1s of atom 93", "is": "the most changed O within 4 Å", "neighbours_(and_how_many_O_each_metal_has)": "Ga at 1.92 Å (5 O), Ga at 1.94 Å (6 O), Ga at 1.96 Å (5 O)", "from_the_defect_Å": 3.09, "in_the_perfect_film": "Ga at 1.84 Å (4 O), Ga at 1.90 Å (4 O), Ga at 2.06 Å (6 O)", "moved_from_there_Å": 1.03, "initial-state_shift_in_r²SCAN_eV": -0.89, "of_which_the_change_from_the_perfect_film_eV": -1.02, "shift_with_the_hole_eV": {"r²SCAN": -1.04, "LAK": -1.02, "HSE06": -1.06}}, {"line": "Ga 2p of atom 54", "is": "the nearest metal to an H on metal", "neighbours": "O at 1.93, 1.94, 2.00 and 2.05 Å; H at 1.65 Å; nearest metal Ga at 2.96 Å", "from_the_defect_Å": 1.65, "in_the_perfect_film": "O at 1.81, 1.91, 1.96, 2.03 and 2.09 Å; nearest metal Ga at 2.94 Å", "moved_from_there_Å": 0.32, "initial-state_shift_in_r²SCAN_eV": 0.43, "of_which_the_change_from_the_perfect_film_eV": 0.44, "shift_with_the_hole_eV": {"r²SCAN": 0.23, "LAK": 0.28, "HSE06": 0.23}}], "other_atoms_within_4_Å": {"columns": "the atom (and its neighbours), its distance from the defect in Å, its initial-state shift in r²SCAN, and the change in that from the perfect film, in eV", "rows": ["Ga 68 (4 O and 1 H, was 5 O) 1.73 -0.13 0.33", "O 167 (Ga3) 2.32 -0.08 0.55", "Ga 50 (4 O, was 5 O) 2.39 -0.10 0.44", "O 78 (Ga3) 2.45 0.41 0.59", "O 75 (Ga3) 2.47 0.29 0.10", "O 135 (Ga3) 2.50 -0.28 0.32", "O 83 (Ga4, was Ga3) 2.72 -0.07 0.25", "O 77 (Ga3) 2.74 0.23 0.12", "O 147 (Ga3) 2.80 0.71 0.74", "O 177 (Ga3) 2.81 0.24 0.26", "Ga 30 (4 O) 3.01 -0.04 0.07", "Ga 26 (4 O, was 5 O) 3.02 0.33 0.40", "O 170 (Ga3) 3.35 -0.77 -0.40", "Ga 8 (6 O, was 5 O) 3.41 -0.22 -0.03", "O 136 (Ga3) 3.44 0.04 -0.03", "Ga 2 (6 O, was 4 O) 3.55 -0.38 -0.05", "O 91 (Ga3) 3.56 0.36 0.13", "O 140 (Ga3) 3.72 -0.61 -0.08", "Ga 31 (4 O) 3.76 0.13 0.09", "Ga 51 (4 O) 3.81 0.00 0.14"]}, "initial-state_shifts_in_r²SCAN_of_the_cell's_107_O": {"mean_change_from_the_perfect_film_of_the_13_within_4_Å_eV": 0.12, "greatest_eV": {"here": 1.08, "at_the_same_sites_in_the_perfect_film": 0.91}, "number_over_+0.8_eV": {"here": 2, "at_the_same_sites_in_the_perfect_film": 1}}, "rough_addition_to_the_shifts_beside_the_defect_if_it_were_alone,_with_no_background_or_free_carriers,_as_a_point_charge_in_the_film's_calculated_static_permittivity_eV": 0.23, "mean_seconds_for_one_hole_on_16_vCPUs,_with_the_last_two_starting_from_r²SCAN's_orbitals": {"the start in PBEsol": 293, "r²SCAN": 316, "LAK": 313, "HSE06": 2529}, "run_times": ["r²SCAN ground state, with core levels and field gradients, in VASP, 2 runs (180 atoms): 475 to 531 s each on 16 vCPUs (Intel Xeon).", "single points with a core hole in r²SCAN, then LAK, then HSE06, in VASP, 2 runs (180 atoms): 3,406 to 3,496 s each on 16 vCPUs (Intel Xeon).", "LAK ground state, with core levels and field gradients, in VASP (180 atoms): 931 s on 16 vCPUs (AMD EPYC).", "HSE06 ground state, with core levels and field gradients, in VASP (180 atoms): 3,239 s on 16 vCPUs (Intel Xeon)."]}